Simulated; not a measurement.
{"formula": "C7H8ClNO3S", "space_group": "Cc", "property": "electric field gradients and quadrupole couplings", "method": {"name": "r²SCAN+rVV10", "program": "dft", "known_error": "In our tests on 74 crystals, 83 quadrupole couplings of various elements lay typically 10% from the measured ones, and within 25% four times in five, though small ones can be far off."}, "notes": ["The gradients are for atoms at rest. Vzz is the tensor's principal value of largest size. A coupling is the size of eQVzz/h, for the isotope's tabulated quadrupole moment Q (Stone, IAEA, INDC(NDS)-0833, 2021). A site's number counts its element's sites in the structure's order.", "Our tests had no ²H, and no ¹⁴N in a molecule. Where water or a CH₃, NH₃ or NH₄ group turns, a measured coupling is an average, and can be far smaller.", "The remaining notes are on the crystal's structure and ground state.", "In a crystal of molecules, the gap in r²SCAN+rVV10 was typically 35 to 45% narrower than by G₀W₀ in our tests."], "caution": "Some of these results are doubtful; see the notes after them.", "values": {"sites": {"C1": {"Vzz_1e21_V_per_m2": 0.98, "asymmetry": 0.25}, "C2": {"Vzz_1e21_V_per_m2": -1.56, "asymmetry": 0.91}, "C3": {"Vzz_1e21_V_per_m2": 2.47, "asymmetry": 0.18}, "C4": {"Vzz_1e21_V_per_m2": 2.57, "asymmetry": 0.13}, "C5": {"Vzz_1e21_V_per_m2": 2.72, "asymmetry": 0.18}, "C6": {"Vzz_1e21_V_per_m2": -2.72, "asymmetry": 0.43}, "C7": {"Vzz_1e21_V_per_m2": -3.35, "asymmetry": 0.89}, "H1": {"Vzz_1e21_V_per_m2": 2.8, "asymmetry": 0.09, "isotope": "2H", "quadrupole_coupling_size_MHz": 0.194, "highest_NQR_line_MHz": 0.15}, "H2": {"Vzz_1e21_V_per_m2": 2.76, "asymmetry": 0.03, "isotope": "2H", "quadrupole_coupling_size_MHz": 0.191, "highest_NQR_line_MHz": 0.145}, "H3": {"Vzz_1e21_V_per_m2": 2.59, "asymmetry": 0.08, "isotope": "2H", "quadrupole_coupling_size_MHz": 0.179, "highest_NQR_line_MHz": 0.138}, "H4": {"Vzz_1e21_V_per_m2": 2.91, "asymmetry": 0.06, "isotope": "2H", "quadrupole_coupling_size_MHz": 0.201, "highest_NQR_line_MHz": 0.154}, "H5": {"Vzz_1e21_V_per_m2": 2.6, "asymmetry": 0.05, "isotope": "2H", "quadrupole_coupling_size_MHz": 0.179, "highest_NQR_line_MHz": 0.137}, "H6": {"Vzz_1e21_V_per_m2": 2.82, "asymmetry": 0.04, "isotope": "2H", "quadrupole_coupling_size_MHz": 0.195, "highest_NQR_line_MHz": 0.148}, "H7": {"Vzz_1e21_V_per_m2": 2.41, "asymmetry": 0.07, "isotope": "2H", "quadrupole_coupling_size_MHz": 0.166, "highest_NQR_line_MHz": 0.128}, "H8": {"Vzz_1e21_V_per_m2": 2.77, "asymmetry": 0.03, "isotope": "2H", "quadrupole_coupling_size_MHz": 0.192, "highest_NQR_line_MHz": 0.145}, "O1": {"Vzz_1e21_V_per_m2": 12.1, "asymmetry": 0.17, "isotope": "17O", "quadrupole_coupling_size_MHz": 7.49, "highest_NQR_line_MHz": 2.23}, "O2": {"Vzz_1e21_V_per_m2": 12.2, "asymmetry": 0.12, "isotope": "17O", "quadrupole_coupling_size_MHz": 7.54, "highest_NQR_line_MHz": 2.25}, "O3": {"Vzz_1e21_V_per_m2": 12.1, "asymmetry": 0.19, "isotope": "17O", "quadrupole_coupling_size_MHz": 7.52, "highest_NQR_line_MHz": 2.24}, "N": {"Vzz_1e21_V_per_m2": 3.33, "asymmetry": 0.19, "isotope": "14N", "quadrupole_coupling_size_MHz": 1.64, "highest_NQR_line_MHz": 1.31}, "S": {"Vzz_1e21_V_per_m2": 1.11, "asymmetry": 0.21, "isotope": "33S", "quadrupole_coupling_size_MHz": 1.87, "highest_NQR_line_MHz": 0.942}, "Cl": {"Vzz_1e21_V_per_m2": 34.4, "asymmetry": 0.13, "Vzz_axis": "towards a neighbouring C", "isotope": "35Cl", "quadrupole_coupling_size_MHz": 68.0, "highest_NQR_line_MHz": 34.1}}}, "structure": {"cell": {"a": 7.094, "b": 31.432, "c": 4.901, "beta": 129.98}, "sites": [["C", "4a", 0, 0.0562, 0], ["C", "4a", 0.0346, 0.3436, 0.8816], ["C", "4a", 0.0549, 0.3815, 0.7573], ["C", "4a", 0.173, 0.1287, 0.2672], ["C", "4a", 0.1877, 0.0905, 0.1367], ["C", "4a", 0.3412, 0.1613, 0.3859], ["C", "4a", 0.3839, 0.0864, 0.1375], ["H", "4a", 0.0236, 0.1337, 0.2707], ["H", "4a", 0.0832, 0.0276, 0.1639], ["H", "4a", 0.1506, 0.1983, 0.4816], ["H", "4a", 0.2056, 0.3857, 0.7559], ["H", "4a", 0.288, 0.2273, 0.366], ["H", "4a", 0.3528, 0.4333, 0.4983], ["H", "4a", 0.4519, 0.2076, 0.7726], ["H", "4a", 0.4183, 0.453, 0.2289], ["O", "4a", 0.1086, 0.2724, 0.7034], ["O", "4a", 0.3126, 0.2839, 0.3289], ["O", "4a", 0.4497, 0.323, 1.0523], ["N", "4a", 0.3065, 0.2005, 0.5057], ["S", "4a", 0.2466, 0.302, 1.003], ["Cl", "4a", 0.4193, 0.0398, 0.9822]], "relaxed_in": "r²SCAN+rVV10", "starting_structure": "a measured one from the Crystallography Open Database"}, "ground_state": {"method": "r²SCAN+rVV10", "program": "dft", "energy_above_hull_meV_per_atom": 217, "magnetic_order": "none"}, "notes_on_the_results": {"notes": ["Among the atoms of Cl, Vzz lies along 2 different directions.", "By Löwdin's projections, Cl's p orbital along the axis of Vzz holds 1.28 electrons, and the two across it 1.93 each on average. These counts move charge from anions to cations, so they compare only between sites with like neighbours, and to about 0.03 electron. In our tests such counts followed large changes of a gradient, but not always those of about 10%.", "Where the asymmetry is near 1, Vzz's sign and axis say little."]}, "run_times": {"this_property": ["r²SCAN+rVV10 single point with electric field gradients (42 atoms, 108 k-points): 24 s on 16 vCPUs (AMD EPYC).", "r²SCAN+rVV10 single point (42 atoms, 108 k-points): 34 s on 16 vCPUs (AMD EPYC).", "Together these used 15 vCPU-minutes."]}}